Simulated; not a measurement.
{"formula": "K2Ni(CO3)(PO4)", "space_group": "P2_1/m", "property": "refractive index and optical absorption", "method": {"name": "r²SCAN+U by independent particles, moved to HSE06's gap, without excitons, local fields, phonons or spin–orbit coupling", "program": "dft", "known_error": "We have no test on magnets, and in our tests on 54 other crystals with direct gaps over 1.2 eV, it missed the refractive index measured below the gap by 3% on average."}, "notes": ["HSE06 can hold up moments and open a false gap in a compound that is really a metal, as many with one d electron or a mixed valence are.", "The onsets share the error of HSE06's gap. In our tests on 44 magnetic insulators of 3d metals, HSE06 missed the measured gap, mostly an edge of absorption, by 0.7 eV on average, and was usually too wide.", "The remaining notes are on the crystal's structure and ground state.", "In our tests on oxides, the gap in r²SCAN with a U missed measured ones by 0.5 eV on average, and was about as often too wide as too narrow.", "r²SCAN+U can choose the wrong magnetic order, or give one to a crystal that really has none."], "caution": "Some of these results are doubtful; see the notes after them.", "values": {"refractive_index_at_long_wavelengths": 1.88, "electronic_permittivity": 3.53, "refractive_index_at_589_nm": 2.49, "refractive_index_at_589_nm_by_polarisation": {"along b": 1.58, "at 8° from a": 2.48, "nearly perpendicular to the ab plane": 3.16}, "birefringence_at_long_wavelengths": 0.485, "birefringence_at_589_nm": 1.582, "abbe_number": null, "onset_of_direct_absorption_at_1_per_μm_eV": 1.5, "onset_above_band_gap_eV": 0.02, "onset_of_direct_absorption_at_10_per_μm_eV": 2.19, "direct_absorption_at_589_nm_per_μm": 1.8, "efficiency_of_an_ideal_solar_cell_0.5_μm_thick_by_direct_absorption_percent": 27.2}, "structure": {"cell": {"a": 5.317, "b": 6.919, "c": 9.46, "beta": 91.72}, "sites": [["K", "4f", 0.2542, 0.0312, 0.2456], ["Ni", "2e", 0.2199, 0.25, 0.8588], ["C", "2e", 0.2628, 0.25, 0.6087], ["P", "2e", 0.7226, 0.25, 0.0708], ["O", "2e", 0.0501, 0.25, 0.6726], ["O", "2e", 0.2858, 0.25, 0.4798], ["O", "2e", 0.4363, 0.25, 0.0239], ["O", "2e", 0.4499, 0.25, 0.7008], ["O", "2e", 0.8828, 0.25, 0.9371], ["O", "4f", 0.2288, 0.5675, 0.8401]], "relaxed_in": "r²SCAN+U (U = 2.4 eV on Ni)", "starting_structure": "a calculated one from the Materials Project"}, "ground_state": {"method": "r²SCAN+U", "program": "dft", "energy_above_hull_meV_per_atom": 62, "magnetic_order": "antiferromagnetic"}, "notes_on_the_results": {"notes": ["Every transition is moved up by 1.13 eV, which makes the least direct gap 1.49 eV, as in HSE06. That is also its band gap, to within 0.02 eV.", "The transition across r²SCAN+U's least direct gap is forbidden or nearly so: its Kane energy 2|p|²/m is under 0.01 eV. No transition at that point up to 3.0 eV higher has a mean Kane energy of 1 eV.", "Some polarisation reaches 1 per μm at 1.49 eV, and at 1.60 eV all of them do, a spread of 0.11 eV. The first polarisation lies at 19° from a and the last at 8° from b, 72° apart.", "Up to 8 eV, the mean ε₂, smoothed by 0.1 eV, has 7 peaks, of which the lowest in energy and the most prominent are 1.3 at 1.8 eV, 5.6 at 2.3 eV, 2.5 at 3.1 eV and 1.4 at 5.6 eV.", "Light of 589 nm lies above the direct gap, so the index there is the real part of a complex one, which we haven't tested and which can change fast with the wavelength. The mean index doesn't rise from 656 nm to 486, where it is 2.00 and 1.21, so it has no Abbe number.", "Sunlight (AM1.5G) offers 29.7 mA/cm² above the band gap of 1.48 eV, of which a film 500 nm thick on a mirror, with no reflection at its front, absorbs 25.1. With only the radiative loss of a perfect absorber with that gap, a film's efficiency would be 27.2%. That is as uncertain as the absorption near the edge.", "The shift exceeds the gap that it corrects, so the strength of the absorption near the edge is uncertain. Where that absorption is strong, the index is uncertain too, even at long wavelengths. In a magnet one shift for all transitions is crude, and those within an ion's own shell, which colour many such crystals, are missing."]}, "run_times": {"this_property": ["HSE06 single point with band energies (48 atoms, 12 k-points, bands at 6 k-points, spin-polarised): 4.0 min on 32 vCPUs (Intel Xeon).", "r²SCAN+U single point with independent-particle optics (48 atoms, 60 k-points, 30-point k-mesh for the optics, 341 bands, k·p interpolation between the k-points, spin-polarised): 3.7 min on 16 vCPUs (Intel Xeon).", "r²SCAN+U single point with independent-particle optics (48 atoms, 60 k-points, 1 k-point for the optics, 75 empty bands, spin-polarised): 2.9 min on 16 vCPUs (Intel Xeon).", "Together these used 3.9 vCPU-hours."]}}